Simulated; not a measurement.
{"formula": "C26H42Si2", "space_group": "P-1", "property": "refractive index and optical absorption", "method": {"name": "r²SCAN+rVV10 by independent particles, moved to HSE06's gap, without excitons, local fields, phonons or spin–orbit coupling", "program": "dft", "known_error": "In our tests on three crystals of molecules or rare-gas atoms the refractive index was 6 to 9% too high, partly because their relaxed cells are denser than the measured ones."}, "notes": ["Local fields, which are strong in a molecule or a molecular ion, would lower the index most along its bonds, and can halve the birefringence.", "The onsets rest on HSE06's gap, which is too narrow in such crystals, and leave out excitons, which lower a real edge and so take back much of that error, or reverse it. In our two tests, that gap lay 0.3 and 0.4 eV above the measured edge of absorption.", "Coordinates of k are in the reciprocal axes of the conventional cell.", "The remaining notes are on the crystal's structure and ground state.", "In a crystal of molecules, the gap in r²SCAN+rVV10 was typically 35 to 45% narrower than by G₀W₀ in our tests."], "structure": {"cell": {"a": 7.101, "b": 8.608, "c": 11.03, "alpha": 104.39, "beta": 100.37, "gamma": 98.17}, "sites": [["Si", "2i", 0.1344, 0.1353, 0.2911], ["C", "2i", 0.0535, 0.7524, 0.5023], ["C", "2i", 0.057, 0.0497, 0.7825], ["C", "2i", 0.0757, 0.2838, 0.196], ["C", "2i", 0.126, 0.672, 0.8057], ["C", "2i", 0.1364, 0.1996, 0.4682], ["C", "2i", 0.1784, 0.1752, 0.8398], ["C", "2i", 0.2352, 0.4382, 0.2352], ["C", "2i", 0.3133, 0.3327, 0.5468], ["C", "2i", 0.3122, 0.3097, 0.9045], ["C", "2i", 0.3703, 0.0698, 0.2657], ["C", "2i", 0.3796, 0.0291, 0.1242], ["C", "2i", 0.4021, 0.9244, 0.318], ["C", "2i", 0.435, 0.4329, 0.9663], ["H", "2i", 0.0543, 0.7391, 0.4011], ["H", "2i", 0.0697, 0.6355, 0.5209], ["H", "2i", 0.0758, 0.2152, 0.0975], ["H", "2i", 0.131, 0.5916, 0.7131], ["H", "2i", 0.1512, 0.0885, 0.4982], ["H", "2i", 0.1604, 0.6065, 0.8775], ["H", "2i", 0.1826, 0.8431, 0.5606], ["H", "2i", 0.2068, 0.5132, 0.1696], ["H", "2i", 0.2418, 0.7799, 0.8288], ["H", "2i", 0.2393, 0.5135, 0.3316], ["H", "2i", 0.2557, 0.9335, 0.0647], ["H", "2i", 0.3079, 0.4482, 0.5229], ["H", "2i", 0.2966, 0.8142, 0.2596], ["H", "2i", 0.3178, 0.3565, 0.6496], ["H", "2i", 0.379, 0.1352, 0.0868], ["H", "2i", 0.3807, 0.4109, 0.2339], ["H", "2i", 0.3858, 0.944, 0.4169], ["H", "2i", 0.4513, 0.2982, 0.5315], ["H", "2i", 0.4879, 0.175, 0.3198], ["H", "2i", 0.452, 0.1011, 0.6853], ["H", "2i", 0.5124, 0.9834, 0.1108]], "relaxed_in": "r²SCAN+rVV10", "starting_structure": "a measured one from the Crystallography Open Database"}, "values": {"refractive_index_at_long_wavelengths": 1.84, "electronic_permittivity": 3.53, "refractive_index_at_589_nm": 1.98, "refractive_index_at_589_nm_by_polarisation": {"at 18° from c": 1.59, "at 30° from a": 1.59, "at 50° from b": 2.76}, "birefringence_at_long_wavelengths": 0.808, "birefringence_at_589_nm": 1.172, "abbe_number": 6.4, "onset_of_direct_absorption_at_1_per_μm_eV": 3.31, "onset_above_band_gap_eV": 0.01, "onset_of_direct_absorption_at_10_per_μm_eV": 3.36, "direct_absorption_at_589_nm_per_μm": 0, "efficiency_of_an_ideal_solar_cell_0.5_μm_thick_by_direct_absorption_percent": 1.7}, "ground_state": {"method": "r²SCAN+rVV10", "program": "dft", "energy_above_hull_meV_per_atom": 172, "magnetic_order": "none"}, "notes_on_the_results": {"notes": ["Every transition is moved up by 0.70 eV, which makes the least direct gap 3.30 eV, as in HSE06. That is also its band gap.", "The transition across r²SCAN+rVV10's least direct gap, at the zone-boundary point k = (0.5, 0, 0), is weak: its Kane energy 2|p|²/m is 0.46 eV, as a mean over polarisations. The first transition at that point whose mean Kane energy is 1 eV or more lies 0.08 eV higher. But absorption is strong just above that gap, so the transition across the least direct gap doesn't describe the edge.", "Some polarisation reaches 1 per μm at 3.30 eV, and at 3.39 eV all of them do, a spread of 0.09 eV. The first polarisation lies at 57° from b and the last at 41° from b, 86° apart.", "Up to 10 eV, the mean ε₂, smoothed by 0.1 eV, has peaks of 20 at 3.5 eV, 0.97 at 4.3 eV, 0.47 at 6.4 eV and 0.79 at 7.6 eV.", "The mean indices, the absorption, its onsets and the efficiency are from n and k averaged over the three principal polarisations, whose permittivities are the eigenvalues of the complex tensor. The electronic permittivity is the mean of those eigenvalues in the static limit, and so needn't be the mean index squared.", "At photon energies where a polarisation has a negative ε₁ and an ε₂ under 0.05, it reflects light and hardly absorbs it, so its k counts as zero in the absorption, the onsets and the efficiency. That holds for a uniform film, and for these smeared lines, which have no far tails. Lines with tails could absorb much of that light, and so could a film of very fine grains, unless all three ε₁ are negative. Counting that k would raise the efficiency from 1.7 to 2.2%.", "The remaining notes are on the crystal's structure and ground state.", "Its volume ends 7% smaller than in the measured structure from which it began. The calculation leaves out thermal and zero-point expansion."]}, "run_times": {"this_property": ["HSE06 single point with band energies (70 atoms, 18 k-points, bands at 6 k-points): 62 s on 32 vCPUs (Intel Xeon).", "r²SCAN+rVV10 single point with independent-particle optics (70 atoms, 30 k-points, 236 bands, k·p interpolation between the k-points): 46 s on 16 vCPUs (Intel Xeon).", "r²SCAN+rVV10 single point with independent-particle optics (70 atoms, 30 k-points, 1 k-point for the optics, 95 empty bands): 30 s on 16 vCPUs (AMD EPYC).", "Together these used 53 vCPU-minutes."]}}